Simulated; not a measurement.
{"formula": "Y2Co3NiGe4", "space_group": "P-4m2", "property": "altermagnetism and spin splitting", "method": {"name": "r²SCAN", "program": "dft", "known_error": "Its classing of a given order agreed with a second analysis for all 137 antiferromagnets in our tests, so it is as sure as the calculated order and structure."}, "notes": ["The remaining notes are on the crystal's structure and ground state.", "r²SCAN puts the magnetic metals Cr, Fe and Co too low in energy beside many of their compounds, so one that has been made can seem unstable, most of all where that element is among its competing phases.", "r²SCAN can give a metal moments that are too large, or that the real one lacks, and can choose the wrong order."], "values": {"is_altermagnet": false, "largest_spin_moment_within_a_sphere_μB": 1.21}, "structure": {"cell": {"a": 4.067, "c": 9.474}, "sites": [["Y", "2g", 0, 0.5, 0.2496], ["Co", "1a", 0, 0, 0], ["Co", "2g", 0, 0.5, 0.6245], ["Ni", "1b", 0.5, 0.5, 0], ["Ge", "1c", 0.5, 0.5, 0.5], ["Ge", "1d", 0, 0, 0.5], ["Ge", "2g", 0, 0.5, 0.8685]], "relaxed_in": "r²SCAN", "starting_structure": "a calculated one from the Alexandria database"}, "ground_state": {"method": "r²SCAN", "program": "dft", "energy_above_hull_meV_per_atom": 59, "magnetic_order": "antiferromagnetic"}, "notes_on_the_results": {"notes": ["In the calculated order, spins are parallel out to 9.09 Å, and opposed in all of the Co1–Co1 pairs at 9.47 Å and in all at 10.31 Å. That leaves out the Co atoms with smaller moments. An element's sites are numbered as they come in the structure. The real crystal's pattern can be another.", "It isn't an altermagnet, since a translation takes one spin's atoms to the other's, which makes the two spins' bands the same at every k-point. None of the orders that were searched is one."]}}